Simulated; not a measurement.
{"formula": "PrPdCd", "space_group": "P-62m", "property": "plasma frequency and Fermi velocity", "method": {"name": "r²SCAN", "program": "Our DFT code and BoltzTraP2 26.3.1", "known_error": "In our tests on 28 metals, its plasma frequencies missed the measured ones by 13% in the median and were mostly too high, most of all in the magnets Fe and FeSn, at 1.7 and 2.6 times the measured."}, "notes": ["BoltzTraP2 interpolated the bands from 228 irreducible k-points. The sums over the Fermi surface are at 300 K, without spin–orbit coupling. The plasma frequency is Drude's, unscreened. All electrons are taken to have one mean free path λ, which isn't calculated. Correlations that make electrons heavier are left out.", "The remaining notes are on the crystal's structure and ground state.", "Pr is calculated as trivalent, with its 4f electrons held in the core, so their moment and levels are left out. Its PAW file is pslibrary's, regenerated with an added f projector that was set by agreement with VASP."], "structure": {"cell": {"a": 7.726, "c": 4.051}, "sites": [["Pr", "3f", 0.4082, 0, 0], ["Pd", "1a", 0, 0, 0], ["Pd", "2d", "1/3", "2/3", 0.5], ["Cd", "3g", 0.7504, 0, 0.5]], "relaxed_in": "r²SCAN", "starting_structure": "a measured one from the Crystallography Open Database"}, "values": {"plasma_frequency_eV": 3.35, "rms_fermi_velocity_1e5_m_per_s": 3.85, "resistivity_times_mean_free_path_1e-16_ohm_m2": 18.3, "lowest_plasma_frequency_eV": 2.86, "highest_plasma_frequency_eV": 4.17, "resistivity_times_mean_free_path_along_best_axis_1e-16_ohm_m2": 12.1, "resistivity_times_mean_free_path_along_worst_axis_1e-16_ohm_m2": 24.5}, "ground_state": {"method": "r²SCAN", "program": "our DFT code", "energy_above_hull_meV_per_atom": 0, "magnetic_order_without_4f_moments": "none"}, "notes_on_the_results": {"notes": ["The plasma frequency is 2.86 eV in the ab plane and 4.17 along c, with a root mean square of 3.35. On their own k-mesh, these sums have 0.67 states per eV and atom at the Fermi level.", "The resistivity times λ is 24.5 × 10⁻¹⁶ Ω m² in the ab plane and 12.1 along c, with a harmonic mean of 18.3."]}, "run_times": {"this_property": ["Our DFT code, r²SCAN single point with band energies (9 atoms, 250 k-points, bands at 49 k-points): 36 s on 4 vCPUs (AMD EPYC).", "Our DFT code, r²SCAN single point with band energies, 4 runs (9 atoms, 250 k-points): from 18 s (bands at 108 k-points) to 25 s (bands at 320 k-points) on 16 vCPUs (AMD EPYC), summing to 86 s.", "BoltzTraP2, band interpolation and Boltzmann transport, 3 runs (9 atoms, 7 bands): from 5 s (49 irreducible k-points) to 5 s (228 irreducible k-points) on 4 vCPUs (AMD EPYC), summing to 15 s.", "Together these used 26 vCPU-minutes."]}}